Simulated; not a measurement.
{"material": "amorphous SiO₂/largely crystalline HfO₂ with an oxide layer of 75% Y and 25% Tl", "family": "dipole layers between amorphous silica and largely crystalline hafnia", "design": {"dopant": "Tl", "codopant": "Y", "share": 75}, "added_cations_1e14_per_cm2": {"Tl": 1.81, "Y": 5.44}, "method": "Learned potentials made this structure. NEP89 quenched the two films, and PET-MAD relaxed them, and then, with every mass set to 25 u, melted the middle of the stack at 5000 K, held it at 3200 K for 4.5 ps, cooled it to 1400 K in 9 ps and then to 100 K, and relaxed it. r²SCAN at 500 eV (PAW, Γ point, dipole correction) then relaxed it for up to 12 steps, towards 0.12 eV/Å. Atoms tagged 0 stayed where the potentials put them, and those tagged 2 moved as one body. The undoped stacks' and crystalline oxides' values were calculated beforehand in the DFT code, with the same PAW files. A threshold shift is the vacuum step of a blank, which is the same stack with a layer of HfO₂, less this stack's.", "check_against_measurements": "This method missed its check: for six elements, differences between mean shifts were 0.32 V off, where 0.25 was allowed and predicting no change gives 0.44. That supports a large change's direction, and not its size. The other quantities are unchecked. No measured shift was compared for Tl. Measured with Y alone, in other stacks: −0.14 V for 0.1 nm of its oxide, and −0.22 V for 0.7 nm (Zheng et al., IEEE Transactions on Electron Devices, 2022).", "limits": "There is no silicon channel, gate metal or fixed charge, and the layer was put at the interface by hand. The potentials have no explicit long-range electrostatics. PET-MAD's energies favour large dipoles more than r²SCAN's do, so it probably exaggerates differences between layers. The slab's free faces can set its gap. The melt's height is fixed by an assumed volume for each oxide, which the added thickness mostly repeats.", "note": "This is one small glass. Its step scatters from glass to glass by 0.6 to 1.2 V, depending on the layer, so only the mean of many is a prediction. A state's shares are as the DFT code divides it among the atoms, and another division would give other shares.", "zero_of_the_shifts": "The blank only adds HfO₂ to HfO₂, which should shift nothing, yet its vacuum step lies 0.26 ± 0.05 V from that of the stack with no layer, for an unknown cause. So the zero of these shifts is unsure by about that much, and those from the blank were mostly more negative than the measured ones.", "threshold_shift_of_all_cells_V": {"mean": -0.614, "standard_error": 0.071, "cells": 126, "mean_from_the_stack_with_no_layer": -0.345}, "r2SCAN": {"vacuum_step_hafnia_less_silica_eV": 0.9, "slab_gap_eV": 2.945, "highest_filled_state_shares": {"Si": 0.0, "O": 0.86, "Hf": 0.03, "Tl": 0.09, "Y": 0.01}, "lowest_empty_state_shares": {"Si": 0.31, "O": 0.66, "Hf": 0.0, "Tl": 0.01, "Y": 0.02}, "threshold_shift_V": -2.922, "largest_force_left_eV_per_angstrom": 0.119, "dopants": {"Tl": {"effective_coordination_number": 2.42, "oxygen_bond_angstrom": 2.479, "share_of_its_oxygens_on_Si": 0.33, "share_of_its_oxygens_on_Hf": 0.83}, "Y": {"effective_coordination_number": 5.36, "oxygen_bond_angstrom": 2.261, "share_of_its_oxygens_on_Si": 0.5, "share_of_its_oxygens_on_Hf": 0.62}}, "Si_O_Si_bridges": 41, "oxygens_on_one_Si": 15, "O_O_bonds": 0}, "structure_from_the_learned_potentials": {"cell_angstrom": [10.5, 10.5, 29.0], "elements": "Si O Si O Si O Si Si O O O Si O Si O O O Si O O O O Si O Si O O O O Si O O O O O O Si Si Si Si Si O O O O O Si O O O O O O O O O Si O O O Si Si O O O Si O Si O O Si Si O O Hf Hf O O Hf O Hf O O O O Hf Hf O Hf O Hf O O Hf O O O O O Hf O Hf O O O O Hf O O O O Hf O O Hf O O Hf Hf O O Hf O Hf Hf O Hf O O O Hf O O O Hf O O O O O O Hf Hf O O O Tl Y Y Y O Y O O Tl O O Y O O O Y", "tags": "010100001111110111111101100110010010111010000111100000100001010011010010121221122121122112221112211121211111221211112211122212121221221222121222111111111111111111", "positions_angstrom": [[3.743, 9.258, 7.133], [5.052, 3.912, 10.634], [0.996, 9.025, 6.291], [6.102, 1.572, 10.604], [5.669, 6.847, 7.299], [3.729, 0.395, 7.346], [1.188, 6.043, 5.972], [9.689, 3.949, 5.74], [7.699, 8.751, 12.732], [10.25, 8.771, 11.83], [9.986, 3.685, 13.39], [7.559, 1.2, 10.0], [1.129, 7.528, 9.982], [1.916, 0.972, 14.058], [6.398, 7.084, 8.724], [4.768, 6.11, 11.854], [5.822, 10.4, 15.203], [3.634, 6.743, 12.89], [10.449, 4.058, 9.575], [8.293, 10.492, 10.765], [2.304, 7.5, 12.242], [4.495, 7.699, 13.865], [3.985, 4.706, 6.093], [1.788, 1.008, 12.431], [4.258, 10.425, 15.699], [5.349, 4.508, 5.168], [6.988, 3.467, 7.001], [8.701, 2.428, 10.156], [3.317, 0.25, 14.405], [10.188, 5.199, 8.406], [9.614, 4.097, 7.368], [0.84, 1.811, 10.121], [8.946, 6.193, 8.691], [3.477, 3.138, 6.332], [1.851, 2.457, 14.735], [4.702, 2.614, 8.413], [5.903, 5.002, 11.49], [8.64, 9.028, 11.503], [4.812, 2.438, 10.035], [4.295, 1.884, 7.029], [10.113, 2.358, 9.27], [2.595, 9.152, 5.984], [4.532, 5.652, 7.344], [8.241, 4.316, 5.035], [0.747, 9.041, 7.902], [3.462, 1.717, 10.553], [0.775, 7.481, 11.593], [8.294, 8.033, 10.271], [0.008, 6.112, 12.025], [8.18, 1.117, 5.997], [0.695, 7.567, 5.625], [9.844, 1.242, 8.006], [0.072, 10.287, 5.803], [0.232, 5.026, 5.154], [1.93, 10.021, 10.21], [2.716, 5.594, 5.568], [6.854, 4.629, 5.85], [5.634, 1.477, 6.216], [7.288, 1.22, 8.408], [4.914, 4.866, 16.532], [9.772, 1.103, 6.355], [0.264, 8.325, 18.95], [5.046, 8.304, 6.796], [3.22, 8.6, 8.526], [7.207, 5.601, 10.585], [7.706, 6.764, 9.558], [6.85, 6.189, 6.36], [1.739, 8.791, 9.176], [0.929, 5.877, 7.583], [10.278, 2.436, 5.556], [2.037, 0.992, 10.854], [7.044, 1.832, 6.912], [6.404, 7.02, 19.052], [3.025, 3.096, 21.952], [5.206, 1.267, 18.543], [1.776, 6.588, 23.538], [5.879, 4.842, 23.962], [9.367, 4.816, 20.381], [2.6, 9.999, 19.988], [0.629, 4.839, 23.965], [1.776, 3.09, 23.538], [4.37, 1.488, 20.339], [8.274, 3.09, 21.953], [6.378, 10.069, 17.925], [8.295, 9.449, 15.488], [9.688, 8.338, 22.434], [7.026, 3.091, 23.539], [1.695, 2.796, 17.906], [2.853, 3.14, 19.836], [0.632, 8.339, 23.959], [4.438, 8.342, 22.434], [5.553, 10.092, 22.149], [1.682, 4.77, 19.624], [5.285, 5.178, 18.525], [0.915, 9.927, 18.724], [0.631, 1.341, 23.961], [8.273, 6.593, 21.952], [9.509, 1.446, 20.235], [3.848, 6.727, 18.201], [5.165, 8.451, 18.189], [3.072, 4.844, 23.911], [8.247, 6.406, 19.712], [0.302, 6.587, 22.149], [4.343, 3.207, 18.408], [4.101, 8.286, 20.262], [9.12, 5.927, 17.999], [7.674, 0.547, 16.632], [0.198, 7.438, 14.87], [0.304, 3.091, 22.148], [3.022, 10.09, 21.951], [5.841, 7.551, 16.454], [9.689, 4.838, 22.435], [1.071, 6.912, 18.454], [7.792, 2.029, 15.345], [0.253, 1.428, 18.662], [9.665, 0.794, 16.966], [8.323, 1.344, 23.91], [1.775, 10.089, 23.536], [10.212, 9.108, 15.724], [1.782, 1.417, 20.074], [3.958, 10.139, 18.598], [9.689, 1.341, 22.435], [5.88, 1.34, 23.964], [7.024, 6.591, 23.537], [8.33, 3.09, 19.756], [3.073, 8.341, 23.909], [2.642, 6.636, 19.876], [3.073, 1.342, 23.904], [9.508, 8.031, 20.036], [8.32, 4.842, 23.907], [4.438, 4.842, 22.435], [6.972, 4.565, 19.378], [8.324, 8.341, 23.911], [8.273, 10.092, 21.953], [0.433, 4.936, 17.85], [5.552, 3.091, 22.15], [3.023, 6.591, 21.952], [5.881, 8.343, 23.961], [4.278, 1.295, 16.632], [0.3, 10.09, 22.149], [9.726, 3.218, 18.344], [4.441, 1.341, 22.433], [7.027, 10.091, 23.54], [5.552, 6.593, 22.147], [10.171, 4.402, 15.989], [3.003, 5.628, 13.897], [5.802, 2.715, 14.206], [6.503, 8.478, 14.511], [9.952, 2.425, 15.208], [3.764, 6.725, 15.899], [2.018, 5.235, 16.422], [0.788, 5.422, 14.363], [0.619, 0.205, 14.684], [1.502, 8.298, 20.29], [8.012, 5.822, 15.92], [6.881, 4.356, 12.6], [9.912, 8.507, 17.525], [3.215, 3.337, 16.368], [4.161, 4.966, 20.259], [7.133, 1.93, 18.395], [3.774, 9.039, 16.38], [9.054, 4.411, 11.748]]}, "structure_after_r2SCAN": {"cell_angstrom": [10.5, 10.5, 29.0], "elements": "Si O Si O Si O Si Si O O O Si O Si O O O Si O O O O Si O Si O O O O Si O O O O O O Si Si Si Si Si O O O O O Si O O O O O O O O O Si O O O Si Si O O O Si O Si O O Si Si O O Hf Hf O O Hf O Hf O O O O Hf Hf O Hf O Hf O O Hf O O O O O Hf O Hf O O O O Hf O O O O Hf O O Hf O O Hf Hf O O Hf O Hf Hf O Hf O O O Hf O O O Hf O O O O O O Hf Hf O O O Tl Y Y Y O Y O O Tl O O Y O O O Y", "tags": "010100001111110111111101100110010010111010000111100000100001010011010010121221122121122112221112211121211111221211112211122212121221221222121222111111111111111111", "positions_angstrom": [[3.743, 9.258, 7.133], [5.026, 3.923, 10.607], [0.996, 9.025, 6.291], [6.117, 1.59, 10.595], [5.669, 6.847, 7.299], [3.729, 0.395, 7.346], [1.188, 6.043, 5.972], [9.689, 3.949, 5.74], [7.675, 8.746, 12.718], [10.235, 8.781, 11.799], [9.938, 3.709, 13.406], [7.569, 1.201, 10.003], [1.106, 7.525, 9.965], [1.82, 1.03, 14.034], [6.398, 7.084, 8.724], [4.72, 6.106, 11.836], [5.712, 10.446, 15.148], [3.583, 6.743, 12.876], [10.452, 4.06, 9.56], [8.291, 10.486, 10.753], [2.264, 7.502, 12.209], [4.432, 7.722, 13.826], [3.985, 4.706, 6.093], [1.72, 1.071, 12.398], [4.154, 10.459, 15.663], [5.349, 4.508, 5.168], [6.988, 3.467, 7.001], [8.722, 2.414, 10.155], [3.205, 0.279, 14.371], [10.188, 5.199, 8.406], [9.614, 4.097, 7.368], [0.901, 1.826, 10.032], [8.946, 6.193, 8.691], [3.477, 3.138, 6.332], [1.768, 2.509, 14.711], [4.702, 2.614, 8.413], [5.864, 5.007, 11.489], [8.624, 9.024, 11.502], [4.817, 2.437, 10.041], [4.295, 1.884, 7.029], [10.126, 2.368, 9.268], [2.595, 9.152, 5.984], [4.532, 5.652, 7.344], [8.241, 4.316, 5.035], [0.747, 9.041, 7.902], [3.484, 1.683, 10.545], [0.739, 7.476, 11.583], [8.281, 8.033, 10.263], [-0.046, 6.117, 11.982], [8.18, 1.117, 5.997], [0.695, 7.567, 5.625], [9.844, 1.242, 8.006], [0.072, 10.287, 5.803], [0.232, 5.026, 5.154], [1.931, 10.017, 10.216], [2.716, 5.594, 5.568], [6.854, 4.629, 5.85], [5.634, 1.477, 6.216], [7.288, 1.22, 8.408], [4.826, 4.894, 16.507], [9.772, 1.103, 6.355], [0.162, 8.344, 18.917], [5.046, 8.304, 6.796], [3.22, 8.6, 8.526], [7.17, 5.6, 10.577], [7.701, 6.755, 9.57], [6.85, 6.189, 6.36], [1.735, 8.791, 9.188], [0.929, 5.877, 7.583], [10.278, 2.436, 5.556], [2.039, 1.0, 10.843], [7.044, 1.832, 6.912], [6.301, 7.044, 19.017], [2.908, 3.122, 21.918], [5.098, 1.294, 18.509], [1.66, 6.614, 23.505], [5.763, 4.868, 23.928], [9.271, 4.834, 20.331], [2.49, 10.016, 19.964], [0.513, 4.865, 23.931], [1.66, 3.116, 23.505], [4.273, 1.522, 20.3], [8.158, 3.115, 21.919], [6.277, 10.094, 17.89], [8.194, 9.482, 15.468], [9.572, 8.364, 22.4], [6.91, 3.116, 23.505], [1.588, 2.815, 17.872], [2.757, 3.158, 19.811], [0.516, 8.365, 23.925], [4.322, 8.368, 22.4], [5.437, 10.118, 22.115], [1.589, 4.788, 19.594], [5.189, 5.204, 18.508], [0.805, 9.952, 18.701], [0.515, 1.366, 23.928], [8.157, 6.619, 21.918], [9.392, 1.474, 20.192], [3.755, 6.752, 18.164], [5.068, 8.481, 18.174], [2.956, 4.87, 23.877], [8.13, 6.432, 19.708], [0.186, 6.613, 22.115], [4.242, 3.232, 18.375], [3.985, 8.309, 20.219], [9.008, 5.956, 17.982], [7.583, 0.584, 16.624], [0.132, 7.501, 14.803], [0.188, 3.116, 22.114], [2.906, 10.116, 21.917], [5.749, 7.597, 16.418], [9.573, 4.864, 22.402], [0.972, 6.926, 18.432], [7.734, 2.046, 15.3], [0.153, 1.448, 18.653], [9.576, 0.802, 16.933], [8.207, 1.37, 23.876], [1.659, 10.115, 23.502], [10.116, 9.164, 15.676], [1.677, 1.44, 20.048], [3.853, 10.168, 18.569], [9.573, 1.367, 22.401], [5.764, 1.366, 23.93], [6.908, 6.617, 23.504], [8.224, 3.123, 19.72], [2.957, 8.366, 23.875], [2.545, 6.661, 19.849], [2.956, 1.368, 23.87], [9.394, 8.058, 19.978], [8.204, 4.868, 23.873], [4.322, 4.868, 22.401], [6.868, 4.594, 19.36], [8.208, 8.367, 23.877], [8.156, 10.118, 21.919], [0.325, 4.968, 17.854], [5.436, 3.117, 22.116], [2.907, 6.617, 21.918], [5.765, 8.369, 23.928], [4.166, 1.323, 16.598], [0.184, 10.115, 22.115], [9.61, 3.228, 18.289], [4.324, 1.366, 22.399], [6.91, 10.117, 23.506], [5.436, 6.618, 22.114], [10.086, 4.472, 15.972], [2.947, 5.633, 13.873], [5.728, 2.811, 14.31], [6.416, 8.519, 14.497], [9.884, 2.475, 15.264], [3.695, 6.748, 15.876], [1.932, 5.277, 16.396], [0.733, 5.461, 14.375], [0.505, 0.274, 14.626], [1.39, 8.317, 20.262], [8.004, 5.976, 15.904], [6.832, 4.351, 12.593], [9.861, 8.518, 17.456], [3.112, 3.38, 16.356], [4.057, 4.991, 20.223], [7.03, 1.961, 18.328], [3.673, 9.071, 16.334], [9.002, 4.409, 11.788]]}, "run_times": ["melt and quench of 2 cells with the learned potential PET-MAD, 64 runs (162 atoms): 1,993 to 5,493 s each on 4 vCPUs (AMD EPYC, Intel Xeon).", "r²SCAN relaxation, 126 runs (162 atoms): 98 to 1,571 s each on 16 vCPUs (AMD EPYC, Intel Xeon).", "HSE06 single point, 3 runs (162 atoms): 834 to 1,563 s each on 16 vCPUs (Intel Xeon)."]}